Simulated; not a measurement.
{"material": "amorphous Pr₀.₆Al₀.₄O₁.₅ on Si", "family": "amorphous insulators on silicon, germanium and other cubic channels", "design": {"channel": "Si", "host": "Pr", "guest": "Al", "share": 0.4, "nitrogen": 0}, "what": "one cell of amorphous Pr₀.₆Al₀.₄O₁.₅", "formula": "Al16Pr24O60", "method": "Quenched from the melt with the learned potential PET-MAD, which also gave the vibrations, and relaxed with its cell in r²SCAN (our DFT code). The gap with vibrations is from one snapshot, so its difference from the gap at rest is noisy. A gap is at Γ. It passes over one filled level for every 20 anions, and up to as many empty ones that are spread over fewer than ten atoms. The optical permittivity is from r²SCAN in VASP.", "check_against_measurements": {"summary": "This method failed its check, against internal photoemission from one group on 12 channels and photoemission from seven groups on silicon. Between channels, a change in the insulator's conduction edge over the channel's valence edge was 0.68 eV off (root mean square), where 0.5 was allowed and predicting no change gives 0.70. A change of insulator was 0.69 eV off for electrons, against 0.64, and 0.87 for holes, against 0.92. Without silica, both were about twice as far off as predicting no change. Against internal photoemission, the conduction edges of insulators other than silica lay 0.5 eV too low on silicon, on average, and 0.5 eV too high on germanium. Barriers for holes were 0.7 eV too high on average, and Al₂O₃'s and HfO₂'s on silicon 0.9 to 2.3 eV too high. Nine of the alloy channels weren't compared, SiGe among them. The channel's gap, which the barrier for electrons subtracts, is unchecked, as are the density, the permittivity and the bonds.", "properties": {}}, "known_limit": "Where our DFT code holds a lanthanide's 4f shell in the core, it uses pslibrary's PAW files with an added f projector. That projector was set by agreement with VASP, so a repeat in VASP isn't wholly independent.", "caveats": ["The learned potential treated Pr as La. DFT has Pr with its 4f shell in the core, so the edges leave out any 4f levels.", "By our own rule, a cell is partly crystallised if its cations' strongest Bragg peak is over half a perfect crystal's. Glassy ones have 0.15 to 0.4 of it, and some lie between.", "The hybrid's gaps of these glasses can miss those of real films by about 2 eV either way. Silica's is 9.9 eV against a measured 8.9 (Afanas'ev and Stesmans, 2000)."], "quench_ps": 13.8, "partly_crystallised": false, "density_g_cm3": 5.101, "optical_permittivity_zz": 3.496, "gap_ev": {"r2scan": 3.983, "hse06": 4.942, "dielectric_dependent_pbe0": 5.993, "dielectric_dependent_pbe0_with_vibrations": 5.809}, "cations": {"Al": {"anions_around": 4.0, "median_bond_angstrom": 1.762}, "Pr": {"anions_around": 6.625, "median_bond_angstrom": 2.465}}, "largest_force_left_ev_angstrom": 0.025, "structure_from_learned_potential": {"lattice_angstrom": [[11.671, 0.0, 0.0], [0.0, 11.671, 0.0], [0.0, 0.0, 11.671]], "sites_fractional": [["O", 0.423, 0.6984, 0.0029], ["Al", 0.0347, 0.5891, 0.2034], ["Pr", 0.442, 0.8052, 0.4052], ["Al", 0.054, 0.3136, 0.1035], ["O", 0.5085, 0.6854, 0.2337], ["O", 0.1357, 0.0245, 0.0859], ["O", 0.8679, 0.5274, 0.7883], ["Al", 0.2189, 0.5982, 0.4389], ["Al", 0.2331, 0.6869, 0.6899], ["Pr", 0.4994, 0.1729, 0.3101], ["O", 0.3215, 0.4925, 0.0543], ["O", 0.3748, 0.717, 0.7259], ["Al", 0.4399, 0.0774, 0.5717], ["Pr", 0.7478, 0.2904, 0.4781], ["O", 0.7735, 0.1979, 0.6826], ["O", 0.8429, 0.3389, 0.2906], ["O", 0.917, 0.938, 0.1439], ["O", 0.3251, 0.1151, 0.9105], ["Pr", 0.8775, 0.1385, 0.2345], ["O", 0.7224, 0.4969, 0.4077], ["Pr", 0.3086, 0.6493, 0.1664], ["Al", 0.6526, 0.1114, 0.703], ["O", 0.9375, 0.6596, 0.6017], ["O", 0.8707, 0.9907, 0.9004], ["O", 0.5887, 0.1071, 0.5634], ["Pr", 0.8798, 0.2107, 0.8862], ["O", 0.5581, 0.1477, 0.8121], ["Pr", 0.0309, 0.4654, 0.6893], ["O", 0.2797, 0.8438, 0.2547], ["Al", 0.7994, 0.4823, 0.2742], ["O", 0.9027, 0.5896, 0.2773], ["O", 0.5261, 0.1822, 0.0873], ["Pr", 0.6685, 0.4578, 0.7716], ["O", 0.3576, 0.5976, 0.382], ["O", 0.5913, 0.5723, 0.8998], ["O", 0.6955, 0.1387, 0.3331], ["O", 0.4654, 0.8977, 0.8512], ["Al", 0.2051, 0.091, 0.4614], ["O", 0.1433, 0.2253, 0.489], ["O", 0.6896, 0.9634, 0.7298], ["O", 0.9018, 0.8449, 0.4112], ["Pr", 0.278, 0.956, 0.7525], ["Pr", 0.5697, 0.027, 0.981], ["O", 0.3732, 0.1682, 0.6776], ["Pr", 0.0402, 0.8378, 0.5695], ["O", 0.4806, 0.4616, 0.6806], ["Al", 0.1683, 0.1029, 0.2106], ["O", 0.2064, 0.5514, 0.7476], ["O", 0.0831, 0.2264, 0.2285], ["Al", 0.8314, 0.9262, 0.7691], ["O", 0.4947, 0.3606, 0.2083], ["O", 0.3542, 0.1206, 0.4558], ["Pr", 0.7524, 0.9842, 0.4753], ["O", 0.2432, 0.8499, 0.9346], ["O", 0.5166, 0.332, 0.4502], ["O", 0.2092, 0.7091, 0.5397], ["O", 0.6943, 0.5068, 0.1703], ["O", 0.1592, 0.007, 0.579], ["O", 0.9009, 0.9688, 0.6416], ["Al", 0.8483, 0.6614, 0.7272], ["O", 0.1527, 0.2501, 0.0085], ["O", 0.4782, 0.965, 0.3072], ["O", 0.6998, 0.8633, 0.0281], ["O", 0.9325, 0.3614, 0.5364], ["O", 0.4253, 0.9303, 0.5966], ["Pr", 0.0551, 0.368, 0.3846], ["Pr", 0.366, 0.3604, 0.5731], ["Pr", 0.5542, 0.7949, 0.6997], ["Pr", 0.6194, 0.6813, 0.0659], ["O", 0.1306, 0.6243, 0.3184], ["Al", 0.3863, 0.8363, 0.9635], ["Pr", 0.0564, 0.8521, 0.2561], ["O", 0.3176, 0.1093, 0.2045], ["Al", 0.8119, 0.9609, 0.0398], ["O", 0.0672, 0.7074, 0.1138], ["Al", 0.4162, 0.199, 0.8198], ["O", 0.0129, 0.2876, 0.7657], ["O", 0.4282, 0.9229, 0.0774], ["Al", 0.3656, 0.96, 0.2055], ["Pr", 0.6772, 0.3115, 0.0927], ["O", 0.9145, 0.2727, 0.0703], ["Pr", 0.0554, 0.8504, 0.9331], ["O", 0.7225, 0.3268, 0.9114], ["O", 0.1873, 0.4662, 0.5026], ["O", 0.1078, 0.0371, 0.848], ["O", 0.7556, 0.0998, 0.0686], ["O", 0.1359, 0.0279, 0.3384], ["O", 0.8874, 0.1327, 0.4472], ["Pr", 0.7887, 0.6775, 0.4665], ["O", 0.4102, 0.3351, 0.8784], ["O", 0.0687, 0.4497, 0.1636], ["O", 0.8789, 0.7873, 0.801], ["Pr", 0.3549, 0.2998, 0.0681], ["Pr", 0.5314, 0.5004, 0.3286], ["Al", 0.1786, 0.1068, 0.9607], ["O", 0.1373, 0.7965, 0.74], ["Pr", 0.9971, 0.157, 0.6175], ["O", 0.7102, 0.6576, 0.666], ["O", 0.6326, 0.8093, 0.4855], ["Pr", 0.3848, 0.5398, 0.8621]]}, "structure_after_r2scan": {"lattice_angstrom": [[11.568, 0.124, 0.074], [0.124, 11.495, 0.128], [0.074, 0.128, 11.689]], "sites_fractional": [["O", 0.4282, 0.6975, 0.0081], ["Al", 0.0335, 0.5925, 0.2008], ["Pr", 0.4443, 0.8037, 0.4039], ["Al", 0.0483, 0.314, 0.1073], ["O", 0.509, 0.6883, 0.2369], ["O", 0.1408, 0.016, 0.0965], ["O", 0.8795, 0.5246, 0.7896], ["Al", 0.2142, 0.6009, 0.4329], ["Al", 0.2372, 0.6827, 0.6821], ["Pr", 0.4944, 0.1764, 0.3081], ["O", 0.3128, 0.4956, 0.0483], ["O", 0.3736, 0.7204, 0.7269], ["Al", 0.441, 0.0803, 0.5715], ["Pr", 0.7401, 0.2881, 0.4788], ["O", 0.7757, 0.1949, 0.6855], ["O", 0.8385, 0.3379, 0.2932], ["O", 0.9165, 0.9435, 0.1461], ["O", 0.3239, 0.1104, 0.9091], ["Pr", 0.8735, 0.1367, 0.2379], ["O", 0.7182, 0.4998, 0.4073], ["Pr", 0.312, 0.6498, 0.1684], ["Al", 0.6532, 0.11, 0.7051], ["O", 0.9488, 0.6606, 0.6024], ["O", 0.8674, 0.9928, 0.8997], ["O", 0.5918, 0.1096, 0.5658], ["Pr", 0.8811, 0.2102, 0.8891], ["O", 0.5565, 0.146, 0.8133], ["Pr", 0.0367, 0.4594, 0.6818], ["O", 0.2805, 0.8442, 0.2544], ["Al", 0.7968, 0.4839, 0.2746], ["O", 0.9025, 0.5886, 0.2811], ["O", 0.5222, 0.1829, 0.0898], ["Pr", 0.6767, 0.4648, 0.7684], ["O", 0.3554, 0.5914, 0.3791], ["O", 0.5941, 0.586, 0.8908], ["O", 0.6909, 0.1365, 0.3355], ["O", 0.4706, 0.8965, 0.8527], ["Al", 0.2057, 0.0912, 0.4645], ["O", 0.138, 0.2253, 0.4897], ["O", 0.69, 0.958, 0.7284], ["O", 0.9066, 0.8451, 0.4101], ["Pr", 0.2776, 0.9479, 0.7542], ["Pr", 0.569, 0.028, 0.9822], ["O", 0.3724, 0.1749, 0.6747], ["Pr", 0.0462, 0.8416, 0.5622], ["O", 0.4923, 0.467, 0.6813], ["Al", 0.1658, 0.1028, 0.2157], ["O", 0.2232, 0.5372, 0.7272], ["O", 0.0718, 0.2229, 0.2332], ["Al", 0.8327, 0.9241, 0.7712], ["O", 0.4863, 0.3641, 0.2037], ["O", 0.3545, 0.1198, 0.4545], ["Pr", 0.7524, 0.982, 0.4797], ["O", 0.2456, 0.8402, 0.9333], ["O", 0.5124, 0.3322, 0.4515], ["O", 0.2169, 0.7137, 0.532], ["O", 0.6939, 0.5079, 0.1681], ["O", 0.1613, 0.0083, 0.5856], ["O", 0.9028, 0.9645, 0.6419], ["Al", 0.8593, 0.6614, 0.7284], ["O", 0.1502, 0.2435, 0.0174], ["O", 0.4784, 0.9662, 0.3038], ["O", 0.701, 0.865, 0.0315], ["O", 0.9227, 0.365, 0.5403], ["O", 0.4285, 0.9304, 0.5971], ["Pr", 0.0434, 0.3649, 0.3839], ["Pr", 0.3638, 0.3734, 0.5815], ["Pr", 0.5575, 0.7933, 0.7007], ["Pr", 0.6214, 0.6824, 0.0652], ["O", 0.1294, 0.6386, 0.3113], ["Al", 0.3887, 0.8366, 0.9651], ["Pr", 0.0627, 0.8531, 0.2512], ["O", 0.3151, 0.1161, 0.2056], ["Al", 0.8119, 0.9637, 0.0425], ["O", 0.0623, 0.7102, 0.1053], ["Al", 0.4123, 0.1984, 0.8176], ["O", 0.0166, 0.2813, 0.7655], ["O", 0.4254, 0.9264, 0.0757], ["Al", 0.3651, 0.9629, 0.205], ["Pr", 0.6758, 0.3115, 0.0906], ["O", 0.9083, 0.2783, 0.0719], ["Pr", 0.0528, 0.842, 0.9296], ["O", 0.7196, 0.3276, 0.9077], ["O", 0.175, 0.4686, 0.4957], ["O", 0.1056, 0.0316, 0.8571], ["O", 0.7522, 0.1041, 0.0681], ["O", 0.1375, 0.0244, 0.3455], ["O", 0.8854, 0.1342, 0.4464], ["Pr", 0.7967, 0.6749, 0.4688], ["O", 0.4023, 0.3361, 0.8735], ["O", 0.068, 0.4487, 0.1695], ["O", 0.8823, 0.7838, 0.8089], ["Pr", 0.3497, 0.3005, 0.0627], ["Pr", 0.5312, 0.4988, 0.3263], ["Al", 0.1788, 0.0987, 0.9668], ["O", 0.137, 0.789, 0.7378], ["Pr", 0.9924, 0.1553, 0.6171], ["O", 0.721, 0.6598, 0.6665], ["O", 0.6355, 0.8054, 0.4843], ["Pr", 0.3893, 0.5443, 0.8629]]}, "run_times": ["r²SCAN and HSE06 on the channel's crystal in our DFT code (8 atoms): 26 s on 16 vCPUs (Intel Xeon).", "melt, quench and vibrations of the glass with PET-MAD, 6 runs (100 atoms): 1,958 to 5,308 s each on 4 vCPUs (AMD EPYC).", "r²SCAN relaxation of the glass in our DFT code, 6 runs (100 atoms): 185 to 759 s each on 16 vCPUs (AMD EPYC, Intel Xeon).", "levels of the glass in our DFT code, once with HSE06 and twice with dielectric-dependent PBE0, 6 runs (100 atoms): 222 to 476 s each on 16 vCPUs (AMD EPYC, Intel Xeon).", "melt and quench of the insulator on the channel with PET-MAD, 10 runs (219 atoms): 736 to 1,455 s each on 16 vCPUs (AMD EPYC, Intel Xeon).", "r²SCAN relaxation of the stack in our DFT code, 10 runs (219 atoms): 156 to 563 s each on 16 vCPUs (AMD EPYC, Intel Xeon)."]}